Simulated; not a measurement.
{"formula": "Na2Tl2MnO6", "space_group": "C2/m", "property": "magnetic ordering temperature, exchange couplings and magnons", "method": {"name": "r²SCAN linear response, with a classical Monte Carlo", "program": "The DFT code and UppASD 6.0.2", "known_error": "On insulators it came within a fifth of the measured ordering temperature for 10 of 16 in our first test, but within a quarter for only 3 of 11 in a second, where it gave 0.5 to 5 times the measured one."}, "notes": ["These values belong to the calculated collinear order, which may well not be the real one, and another order would have others.", "The spins are turned slightly, with all the electrons free to relax, and the energy is mapped on E = −Σ J e·e over pairs of unit vectors, so a positive J favours parallel spins.", "The response is on a k-mesh of 75 points, with 232 empty bands and a smearing of 0.05 eV.", "The model leaves out anisotropy, which can hold a collinear order against a small gain.", "The Curie–Weiss temperature is much rougher than an ordering temperature, and can have the wrong sign where couplings compete.", "A coupling's neighbours are the number of such pairs that an atom of its first site has, on average.", "With the same couplings, quantum spins S would have mean-field and Curie–Weiss temperatures (S + 1)/S times as large as these classical ones.", "For Cr, Mn, Fe and Ni, r²SCAN's couplings are about 1.1 to 1.7 times too strong (judging by Alaei et al., arXiv:2504.15764). Classical spins order too low, which partly hides that in the temperature.", "The values leave out spin–orbit coupling.", "The remaining notes are on the crystal's structure and ground state.", "r²SCAN can choose the wrong magnetic order, or give one to a crystal that really has none."], "caution": "Some of these results are doubtful; see the notes after them.", "structure": {"cell": {"a": 5.655, "b": 9.542, "c": 5.775, "beta": 107.58}, "sites": [["Na", "4g", 0, 0.1592, 0], ["Tl", "4h", 0, 0.3359, 0.5], ["Mn", "2c", 0, 0, 0.5], ["O", "4i", 0.2184, 0, 0.3035], ["O", "8j", 0.2012, 0.146, 0.6996]], "relaxed_in": "r²SCAN", "starting_structure": "a calculated one from the Alexandria database"}, "values": {"neel_temperature_K": null, "mean_field_temperature_K": null, "curie_weiss_temperature_K": -161, "model_keeps_the_order": false, "magnon_bandwidth_meV": null, "mean_spins_with_what_they_induce_μB": {"Mn": 2.96}, "chief_couplings": [{"pair": "Mn–Mn", "distance_Å": 5.55, "neighbours": 4, "spins": "opposed", "J_meV": -7.47}, {"pair": "Mn–Mn", "distance_Å": 5.65, "neighbours": 2, "spins": "parallel", "J_meV": -5.67}, {"pair": "Mn–Mn", "distance_Å": 5.78, "neighbours": 2, "spins": "opposed", "J_meV": 0.06}]}, "ground_state": {"method": "r²SCAN", "program": "dft", "energy_above_hull_meV_per_atom": 76, "magnetic_order": "antiferromagnetic"}, "notes_on_the_results": {"notes": ["In this calculation it is an insulator.", "All of one atom's couplings add up to: Mn +18.7 meV. In such a sum each counts as positive where it favours this order. The model fades them out between 7 and 14 Å, and each sum is of the faded ones, though the chief couplings are given whole. In the model, parallel spins lie 30 meV per spin above this order, with the structure held.", "Cooled in UppASD, the model ends in a spiral or canted state, 1.2 meV per spin below this order. That gain is 11.0% of the cooled state's energy. In that state the Mn–Mn pairs at 5.55 Å that are opposed in this order have a mean cosine of −0.65, and the Mn–Mn pairs at 5.65 Å that are parallel in this order have a mean cosine of −0.14.", "In a classical Monte Carlo (UppASD) the cooled state orders at 26 K, against 81 K in mean field. Since that state isn't the collinear order that was calculated, neither of its temperatures is given as a value. Couplings from small turns may not hold so far from the calculated order, so they suggest only that turning some spins would lower it. In one direction its order has next to no stiffness, since its layers or chains are hardly coupled or since couplings cancel, and a lone layer or chain of such spins never quite orders. So the Monte Carlo's figure is only an estimate: the temperature at which the order spreads across the finite sample that was simulated, or across one of its layers. Whether and where the real crystal orders would depend on its anisotropy and on quantum fluctuations, which are left out.", "In our tests this response put near neighbours' couplings up to about 4 meV too far in favour of the order that it started from. With couplings as weak as these, that can decide whether the order is stable, and raise its temperature and its magnons' energies and speeds.", "The remaining notes are on the crystal's structure and ground state.", "A non-collinear magnetic order, of which none was calculated, is likely to be lower.", "Without a U, the gap in r²SCAN of a compound with moments on an open d shell can be several times too narrow."]}, "run_times": {"this_property": ["r²SCAN single point (22 atoms, 60 k-points, spin-polarised, light settings): 8 s on 16 vCPUs (Intel Xeon).", "r²SCAN single point with exchange couplings (22 atoms, 75 k-points, spin-polarised): 2.3 min on 16 vCPUs (AMD EPYC).", "UppASD, classical Heisenberg Monte Carlo temperature scan with the model's ground state (2 spins and 72 couplings per cell, supercells of some thousands of spins): 32 s on 16 vCPUs (Intel Xeon).", "Together these used 47 vCPU-minutes."]}}